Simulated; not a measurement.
{"formula": "OsSi", "space_group": "P2_13", "property": "Seebeck coefficient against doping and temperature", "of": {"carriers": "holes"}, "method": {"name": "Boltzmann equation at a constant relaxation time, on HSE06's bands with spin–orbit coupling, as our own script fitted them to its levels and r²SCAN's", "program": "The DFT code and BoltzTraP2 26.3.1", "known_error": "In our tests on 16 doped crystals with gaps under 1 eV in r²SCAN, it missed 66 measured coefficients by 20 μV/K in the median, and nine in ten by under 70."}, "notes": ["BoltzTraP2 interpolated the bands from 148 k-points that symmetry leaves distinct, and misses further points near the edges by about 3 meV.", "In an intermetallic compound of a transition metal, HSE06 can make the gap far too wide.", "Each mass is that of one parabolic band with as many holes and the same conductivity or Seebeck coefficient. Those are of the holes alone, and count the undoped crystal's own among them.", "While one sign of carrier conducts, the coefficient depends on how the relaxation time changes with energy, and not on its length. The second set of values has scattering in proportion to the density of states, which in doped crystals missed measurements by more, nearly always falling short, and sometimes had the wrong sign.", "The highest power factor is sought among the dopings of 10¹⁷ to 10²¹ per cm³ that give the coefficient the carriers' own sign, and leave the Fermi level within 0.5 eV of the gap.", "Doping only moves the Fermi level in the static crystal's bands, which is crude at 10²¹ per cm³. Phonon drag and polarons are left out, and whether the crystal can be so doped or so heated isn't calculated.", "The remaining notes are on the crystal's structure and ground state.", "In an intermetallic compound, boride, carbide or silicide of a transition metal, the gap in r²SCAN can be too wide as well as too narrow.", "With spin–orbit coupling a gap in r²SCAN is usually too narrow, so it needn't be nearer the real one than the gap without."], "values": {"net_doping_per_cm3": [1e+18, 1e+19, 1e+20, 1e+21], "seebeck_coefficient_microvolt_per_K": {"300 K": [562, 365, 179, 56], "600 K": [612, 458, 265, 98], "900 K": [157, 381, 312, 134]}, "seebeck_coefficient_with_scattering_by_density_of_states_microvolt_per_K": {"300 K": [507, 310, 127, 33], "600 K": [584, 400, 209, 72], "900 K": [368, 409, 263, 100]}, "conductivity_over_relaxation_time_1e18_per_ohm_m_s": {"300 K": [0.032, 0.32, 3.1, 23], "600 K": [0.029, 0.27, 2.7, 22], "900 K": [0.2, 0.32, 2.4, 20]}, "undoped_seebeck_coefficient_microvolt_per_K": {"600 K": 169, "900 K": 110}, "undoped_seebeck_coefficient_with_scattering_by_density_of_states_microvolt_per_K": {"600 K": 511, "900 K": 349}, "undoped_conductivity_over_relaxation_time_1e18_per_ohm_m_s": {"600 K": 0.0093, "900 K": 0.19}, "undoped_carriers_of_each_sign_per_cm3": {"600 K": 2.2e+17, "900 K": 5e+18}, "fermi_level_below_the_valence_band_top_eV": {"300 K": [-0.11, -0.05, 0.03, 0.17], "600 K": [-0.27, -0.15, -0.02, 0.16], "900 K": [-0.33, -0.27, -0.1, 0.14]}, "conductivity_mass_in_electron_masses": {"300 K": [0.87, 0.87, 0.91, 1.2], "600 K": [1.0, 1.0, 1.1, 1.3], "900 K": [1.2, 1.2, 1.2, 1.4]}, "seebeck_mass_in_electron_masses": {"300 K": [1.7, 1.7, 1.7, 1.9], "600 K": [1.8, 1.8, 1.8, 1.8], "900 K": [1.8, 1.8, 1.8, 1.7]}, "highest_power_factor_over_relaxation_time_1e10_W_per_m_K2_s": {"300 K": 10, "600 K": 25, "900 K": 38}, "doping_at_that_power_factor_per_cm3": {"300 K": 2e+20, "600 K": 4e+20, "900 K": 7e+20}, "seebeck_coefficient_at_that_power_factor_microvolt_per_K": {"300 K": 137, "600 K": 156, "900 K": 164}, "gap_of_these_bands_eV": 0.77}, "structure": {"cell": {"a": 4.758}, "sites": [["Os", "4a", 0.1264, 0.1264, 0.1264], ["Si", "4a", 0.4145, 0.4145, 0.4145]], "relaxed_in": "r²SCAN", "starting_structure": "a measured one from the Crystallography Open Database"}, "ground_state": {"method": "r²SCAN", "program": "dft", "energy_above_hull_meV_per_atom": 0, "magnetic_order": "none"}, "notes_on_the_results": {"notes": ["The bands are r²SCAN's, corrected by a fit to HSE06's own levels at 42 k-points. Near the edges the fit misses a point that is left out of it by about 5 meV, on average.", "The bands have a gap of 0.77 eV, against a gap of 0.29 eV in r²SCAN with spin–orbit coupling.", "Within 0.3 eV of their top, the valence bands have maxima at a point near k = (0.3, 0, 0) (6 valleys, in one spin–orbit branch). Here k is in the reciprocal axes of the conventional cell. Valleys with a barrier of under 15 meV between them count as one. Where the coupling parts the spins, a valley that is named for a point may lie beside it.", "The undoped crystal's own electrons and holes change the coefficient by 10 μV/K or more up to 10¹⁸ per cm³ at 600 K and up to 10¹⁹ at 900 K, and the second set's often at heavier doping and lower temperature too. Those values hang on the gap, and on giving electrons and holes the same relaxation time.", "The undoped values hang on the gap, and the coefficient above all on the assumption that electrons and holes have the same relaxation time. At 300 K the gap is too wide for the sums to give them."]}, "run_times": {"this_property": ["r²SCAN+SOC single point with band energies, 2 runs (8 atoms, 250 k-points): 6 s (bands at 35 k-points) and 20 s (bands at 114 k-points) on 16 vCPUs (Intel Xeon).", "r²SCAN+SOC single point with band energies, 4 runs (8 atoms, 250 k-points): from 18 s (bands at 3 k-points) to 26 s (bands at 15 k-points) on 4 vCPUs (Intel Xeon), summing to 91 s.", "Gaussian-process model of a hybrid's correction to the bands, 3 runs: 1 s each on 4 vCPUs (AMD EPYC), summing to 3 s.", "HSE06+SOC single point with band energies, 2 runs (8 atoms, 54 k-points, light settings): 80 s (bands at 19 k-points) and 1.8 min (bands at 15 k-points) on 16 vCPUs (Intel Xeon).", "BoltzTraP2, band interpolation and Boltzmann transport (8 atoms, 16 bands, 148 irreducible k-points): 7 s on 4 vCPUs (AMD EPYC).", "BoltzTraP2, band interpolation and search for valleys (8 atoms, 16 bands, 148 irreducible k-points): 3 s on 4 vCPUs (AMD EPYC).", "Together these used 64 vCPU-minutes."]}}